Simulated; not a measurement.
{"formula": "MnS2", "space_group": "Pnnm", "property": "relaxed structure and formation energy", "method": {"name": "r²SCAN", "program": "dft", "known_error": "On magnetic metals in our tests, it missed measured formation enthalpies by 0.08 eV per atom and volumes by 2% on average. Its competing phases and elements may have used any of our builds. Put on one zero, their energies agreed within 0.13 meV per atom in nine of ten, but about one magnetic run in fifty ended in another state."}, "notes": ["A learned potential took the relaxation's first steps, and DFT finished it. No distortion of lower symmetry was looked for, except any that an order of spins or orbitals brings, so the crystal may be unstable against one.", "The hull is built from a list of measured and predicted phases of these elements, in the same method. Most of those were relaxed by a learned potential and then loosely by DFT, which in a few left the potential's cell as it was.", "In our tests the cohesive energies of 22 transition metals missed by 0.4 eV per atom on average, and a compound carries its elements' errors in proportion.", "The states at the Fermi level are averaged over about 0.1 eV.", "The formation energy is relative to antiferromagnetic δ-Mn (lower in r²SCAN than its usual form) and orthorhombic S₈.", "Without a U, r²SCAN can turn an insulating sulfide or selenide with moments into a metal, as r²SCAN did GaV₄S₈ in our tests, though most such metals had no gap in HSE06 either.", "r²SCAN can give a metal moments that are too large, or that the real one lacks, and can choose the wrong order.", "r²SCAN's large moments on Mn made several metals' volumes over 5% too large in our tests."], "values": {"formation_energy_eV_per_atom": -0.621, "energy_above_hull_meV_per_atom": 160, "cohesive_energy_eV_per_atom": 3.67, "band_gap_eV": 0.0, "states_at_fermi_level_per_eV_per_atom": 0.24, "unenhanced_sommerfeld_coefficient_mJ_per_K2_per_mol_of_atoms": 0.57, "density_g_per_cm3": 3.78, "volume_Å3_per_atom": 17.42, "magnetic_order": "ferromagnetic", "kind_of_order_is_decided_in_this_method": true, "net_moment_μB_per_formula_unit": 3.01, "dimensions_of_bonding": 3, "is_polar": false, "nearest_neighbours_Å": {"Mn–S": 2.37}, "neighbours": {"Mn": "6 S (4 at 2.37 and 2 at 2.46 Å) [MnS₆ octahedron, angles 85 to 95°]", "S": "3 Mn (2 at 2.37 and 1 at 2.46 Å) and 1 S at 2.74 Å"}, "shortest_distances_of_other_pairs_Å": {"Mn–Mn": 3.48}, "lowest_mixture_of_other_formulas": [{"formula": "MnS", "space_group": "F-43m", "share_of_atoms": 0.667, "formation_energy_eV_per_atom": -1.12, "structure_is_from": "the Materials Project"}, {"formula": "S", "share_of_atoms": 0.333}], "energy_above_that_mixture_meV_per_atom": 125}, "measured": ["Measured on MnS2 (Pa-3): band gap 2.0 eV (approximate value quoted from Zhou et al.).", "Measured on MnS2 (hauerite, Pa-3): density 3.5 g/cm³.", "Measured on MnS2 (hauerite, Pa-3): density 3.46 g/cm³ (specific gravity).", "Measured on MnS2 (pyrite, Pa-3): density 3.4816 g/cm³ (301 K, X-ray diffraction).", "Measured on MnS2 (hauerite, Pa-3): formation enthalpy -0.7732 eV/atom (298 K).", "Measured on MnS2 (hauerite, Pa-3): formation enthalpy -223.8 kJ/mol (298 K).", "Measured on MnS2 (hauserite, Pa-3): formation enthalpy -223.8 kJ/mol, or -0.7732 eV/atom (298.15 K).", "Measured on MnS2 (Pa-3): volume 18.76 Å³/atom (diffraction)."], "structure": {"cell": {"a": 5.058, "b": 5.938, "c": 3.481}, "sites": [["Mn", "2a", 0, 0, 0], ["S", "4g", 0.2229, 0.3685, 0]], "relaxed_in": "r²SCAN", "before_relaxation": {"source": "a calculated one from the Materials Project", "space_group": "Pnnm", "cell": {"a": 4.682, "b": 5.553, "c": 3.258}, "sites": [["Mn", "2a", 0, 0, 0], ["S", "4g", 0.1981, 0.3684, 0]]}}, "notes_on_the_results": {"notes": ["Through its 6 S, Mn shares edges with 2 Mn, and corners with 8 Mn (Mn–S–Mn 124°).", "The crystal lies 160 meV per atom above another structure of this formula, one built by analogy with a form of VS₂, in space group P-3m1. That structure has a formation energy of −0.782 eV per atom and 19.8 Å³ per atom, and is listed with 3 atoms in its primitive cell. On its own mesh of k-points, that structure's gap is 0.5 eV in r²SCAN (a full calculation may find another magnetic order, and a gap that differs by about 1 eV).", "The MnS in the mixture lies 45 meV per atom below its usual form, which is in space group Fm-3m (COD 9008675).", "Its electrons could fill whole bands, but these overlap the next by at least 1.02 eV."]}, "run_times": {"relaxation_and_ground_state": ["r²SCAN single point, 25 runs: from 7 s (6 atoms, 120 k-points, spin-polarised) to 23 s (6 atoms, 840 k-points, spin-polarised) on 4 vCPUs (AMD EPYC), summing to 5.4 min.", "r²SCAN single point, 17 runs (spin-polarised): from 6 s (12 atoms, 240 k-points, light settings) to 13 s (6 atoms, 840 k-points) on 16 vCPUs (AMD EPYC), summing to 2.5 min.", "r²SCAN relaxation, 5 runs (6 atoms, spin-polarised): from 11 s (400 k-points, 7 steps) to 18 s (360 k-points, 9 steps) on 16 vCPUs (AMD EPYC), summing to 73 s.", "r²SCAN single point (6 atoms, 90 k-points, spin-polarised): 6 s on 4 vCPUs (AMD EPYC).", "r²SCAN relaxation (6 atoms, 400 k-points, spin-polarised, 8 steps): 13 s on 16 vCPUs (AMD EPYC).", "r²SCAN single point with band energies (6 atoms, 840 k-points, bands at 345 k-points, spin-polarised): 14 s on 16 vCPUs (AMD EPYC).", "Together these used 89 vCPU-minutes."]}}